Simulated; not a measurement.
{"formula": "NaLiB4O7", "space_group": "Fdd2", "property": "Bader charges", "method": {"name": "r²SCAN, with Bader's analysis of the density", "program": "our DFT code", "known_error": "In our tests on over 100 crystals, our DFT code's and VASP's mean charges of an element differed by 0.01 e in the median, and by about 0.3 e at most, in perchlorates, where our DFT code's match a calculation with all the electrons."}, "notes": ["A Bader charge is not an oxidation state: in a salt it's usually smaller, and in an alloy it also counts how the atoms share the space.", "Our own script averages the atoms' charges, and gives any maximum of the density on a bond between two like atoms of a non-metal or metalloid to those atoms.", "The remaining notes are on the crystal's structure and ground state.", "The gap in r²SCAN is typically 20 to 30% too narrow, by our tests."], "values": {"mean_charges_e": {"Na": 0.9, "Li": 0.91, "B": 2.43, "O": -1.64}, "mean_basin_volumes_Å3": {"Na": 8.2, "Li": 3.2, "B": 1.4, "O": 14.6}}, "structure": {"cell": {"a": 13.223, "b": 14.228, "c": 10.164}, "sites": [["Na", "16b", 0.098, 0.2397, 0], ["Li", "16b", 0.0021, 0.3688, 0.753], ["B", "16b", 0.0349, 0.4235, 0.4691], ["B", "16b", 0.0445, 0.1204, 0.5681], ["B", "16b", 0.0873, 0.4741, 0.9506], ["B", "16b", 0.1226, 0.2939, 0.3366], ["O", "8a", 0, 0, 0.3668], ["O", "8a", 0, 0, 0.8852], ["O", "16b", 0.0394, 0.095, 0.0755], ["O", "16b", 0.0438, 0.3343, 0.3998], ["O", "16b", 0.0553, 0.3941, 0.0369], ["O", "16b", 0.0716, 0.2012, 0.6288], ["O", "16b", 0.1168, 0.0549, 0.5364], ["O", "16b", 0.1179, 0.2046, 0.2847]], "relaxed_in": "r²SCAN", "starting_structure": "a calculated one from the Materials Project"}, "ground_state": {"method": "r²SCAN", "program": "our DFT code", "energy_above_hull_meV_per_atom": 0, "magnetic_order": "none"}, "run_times": {"this_property": ["Our DFT code, r²SCAN single point with Bader charges (52 atoms, 105 k-points): 57 s on 16 vCPUs (AMD EPYC)."]}}